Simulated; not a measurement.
{"formula": "SrGa2Sb2", "space_group": "R-3m", "property": "Bader charges", "method": {"name": "r²SCAN+rVV10, with Bader's analysis of the density", "program": "our DFT code", "known_error": "In our tests on over 100 crystals, our DFT code's and VASP's mean charges of an element differed by 0.01 e in the median, and by about 0.3 e at most, in perchlorates, where our DFT code's match a calculation with all the electrons."}, "notes": ["A Bader charge is not an oxidation state: in a salt it's usually smaller, and in an alloy it also counts how the atoms share the space.", "Our own script averages the atoms' charges, and gives any maximum of the density on a bond between two like atoms of a non-metal or metalloid to those atoms.", "Electrons between the atoms, as in an electride, count as an atom's unless the density has a maximum there.", "The values leave out spin–orbit coupling."], "caution": "The crystal's structure or ground state is in some doubt; see the notes after the results.", "values": {"mean_charges_e": {"Sr": 1.39, "Ga": 0.3, "Sb": -1.0}, "mean_basin_volumes_Å3": {"Sr": 20.8, "Ga": 21.3, "Sb": 41.0}}, "structure": {"cell": {"a": 4.351, "c": 26.609}, "sites": [["Sr", "3a", 0, 0, 0], ["Ga", "6c", 0, 0, 0.4544], ["Sb", "6c", 0, 0, 0.2505]], "relaxed_in": "r²SCAN+rVV10", "starting_structure": "a calculated one, made by putting other elements into a structure from the Materials Project or the Crystallography Open Database and relaxing it with the learned potential PET-OMat"}, "ground_state": {"method": "r²SCAN+rVV10", "program": "our DFT code", "energy_above_hull_meV_per_atom": 12, "magnetic_order": "none"}, "notes_on_the_results": {"notes": ["The remaining notes are on the crystal's structure and ground state.", "The crystal lies 12 meV per atom above another structure of this formula, one built by analogy with a form of SrGa₂As₂, in space group P2/m.", "The ground state's bands, in r²SCAN+rVV10, touch or overlap only slightly, and that functional can close a real gap."]}, "run_times": {"this_property": ["Our DFT code, r²SCAN+rVV10 single point with Bader charges (5 atoms, 722 k-points): 22 s on 4 vCPUs (AMD EPYC)."]}}